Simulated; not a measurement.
{"formula": "SrTiO3", "space_group": "P2_1/m", "property": "quasiparticle band gap", "method": {"name": "G₀W₀ from r²SCAN with the DFT code's correction for the incomplete basis, without phonons or spin–orbit coupling, but for the values that name the coupling", "program": "The DFT code, with the basis correction from", "known_error": "In our tests on 28 compounds of Ti, V or Cr, G₀W₀ from r²SCAN with the basis correction and the self-energy's diagonal alone missed 9 measured band gaps by 0.3 eV on average (by 6% in the median) and by 0.9 at worst, and was too wide in 7 and too narrow in 2. It lay from 0.27 eV below to 2.61 eV above the 19 measured optical gaps, which excitons can lower, and differed from them by 32% in the median. Spin–orbit coupling was included in 24 of those tests."}, "notes": ["The quasiparticles' weights and the gaps between the same states are interpolated between the mesh's points, where other states can leak into them, and so are only rough.", "For the gap with spin–orbit coupling, each band edge is moved as the coupling moves it in r²SCAN.", "Excitons absorb light below this gap: by some tens of meV in a covalent semiconductor, by up to several tenths of an eV in an oxide, and by 1 to 4 eV where molecular ions or separate groups, such as NO₂⁻ or VO₄³⁻, hold them.", "Coordinates of k are in the reciprocal axes of the conventional cell."], "caution": "The crystal's structure or ground state is in some doubt; see the notes after the results.", "structure": {"cell": {"a": 5.807, "b": 3.863, "c": 7.85, "beta": 111.88}, "sites": [["Sr", "2e", 0.0531, 0.25, 0.3073], ["Ti", "2e", 0.4811, 0.25, 0.8385], ["O", "2e", 0.1928, 0.25, 0.6422], ["O", "2e", 0.5648, 0.25, 0.1097], ["O", "2e", 0.7456, 0.25, 0.7814]], "relaxed_in": "r²SCAN", "starting_structure": "a calculated one from the Open Quantum Materials Database"}, "values": {"band_gap_eV": 6.32, "gap_type": "indirect", "valence_top_at": "near k = (0.41, 0.33, 0.07)", "conduction_bottom_at": "Γ", "least_direct_gap_eV": 6.54, "least_direct_gap_at": "Γ", "numerical_error_eV": 0.29, "quasiparticle_weight_at_valence_top": 0.76, "quasiparticle_weight_at_conduction_bottom": 0.85, "gap_between_the_same_states_in_r²SCAN_eV": 4.85, "gap_between_the_same_states_with_bare_exchange_eV": 13.3, "band_gap_with_spin_orbit_eV": 6.32, "least_direct_gap_with_spin_orbit_eV": 6.54}, "measured": ["Measured on SrTiO3 (cubic perovskite, Pm-3m): band gap 3.2 eV.", "Measured on SrTiO3 (perovskite): band gap 3.2 eV (n-type anode, band-gap light photon energy).", "Measured on SrTiO3 (cubic perovskite): smallest direct gap 3.75 eV (Γ-Γ).", "Measured on SrTiO3 (cubic perovskite): smallest direct gap 3.75 eV (298 K, Gamma-Gamma)."], "ground_state": {"method": "r²SCAN", "program": "dft", "energy_above_hull_meV_per_atom": 82, "band_gap_eV": 4.49, "magnetic_order": "none"}, "notes_on_the_results": {"notes": ["G₀W₀ changes the order of the bands at the bottom's k-point: another state there starts 0.36 eV lower in r²SCAN, but G₀W₀ lifts it further.", "On 45 k-points, with the screening and the empty bands cut off at 100 eV, G₀W₀'s gap is an unconverged 5.60 eV between the final edge states. Extrapolating the mesh, from 16 and 45 points, changes that by 0.00 eV. The DFT code's own correction for the incomplete basis, taken from two further runs on that finer mesh, one without it and one with it and with the program's own choice of bands and screening cutoff, changes it by +0.72 eV. An edge lies between the mesh's points, where the correction is interpolated. The numerical error is about ±0.29 eV, mostly from the basis. The basis's share of that error isn't measured for this crystal, but is taken as 40% of the correction, and at least 0.25 eV.", "The compact d levels of Ti converge very slowly with the basis in GW, so where they form a band edge, the gap rests on the DFT code's correction for that basis, and may be off by a few tenths of an eV. Its accuracy isn't established for Ti, where the error may be larger.", "Spin–orbit coupling changes r²SCAN's gap by under 0.02 eV.", "As is usual, this G₀W₀ takes only the self-energy's diagonal, and linearises the quasiparticle equation. The weights Z are from the runs without the basis correction.", "The DFT code gives the quasiparticle levels and their correction for the basis, and our own scripts extrapolate them in k-points and interpolate them onto a denser mesh of k-points.", "The remaining notes are on the crystal's structure and ground state.", "The crystal lies 82 meV per atom above another structure of this formula, one from the Materials Project in space group I4/mcm."]}, "run_times": {"this_property": ["G₀W₀@r²SCAN quasiparticle energies with their ground state (10 atoms, 16 k-points, 411 bands, 100 eV screening cutoff): 27 s on 4 vCPUs (AMD EPYC).", "G₀W₀@r²SCAN quasiparticle energies with their ground state (10 atoms, 45 k-points, 411 bands, 100 eV screening cutoff): 20 s on 16 vCPUs (AMD EPYC).", "r²SCAN single point with band energies, 2 runs (10 atoms, 60 k-points): 5 s (bands at 3 k-points) and 9 s (bands at 17 k-points) on 4 vCPUs (AMD EPYC).", "G₀W₀@r²SCAN quasiparticle energies without the basis correction, with their ground state (10 atoms, 45 k-points, 411 bands, 100 eV screening cutoff): 43 s on 4 vCPUs (Intel Xeon).", "G₀W₀@r²SCAN quasiparticle energies with the basis correction, with their ground state (10 atoms, 45 k-points, 274 bands, 100 eV screening cutoff): 40 s on 4 vCPUs (Intel Xeon).", "r²SCAN+SOC single point with band energies (10 atoms, 60 k-points, with a search for the band edges over many further k-points): 8 s on 16 vCPUs (AMD EPYC).", "Together these used 16 vCPU-minutes."]}}